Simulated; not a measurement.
{"formula": "BaZnO2", "space_group": "P3_121", "property": "point defect", "of": {"defect": "interstitial O"}, "method": {"name": "HSE06 supercell at one k-point, with the atoms held where r²SCAN left them after a search in PBEsol, and corrected for its size", "program": "VASP 6.6.1, with our DFT code for the band gap and the permittivities, and pydefect 0.10.1 for the correction", "known_error": "This sort of defect wasn't checked systematically, but donors' levels deeper than 0.1 eV were 0.3 eV from measured ones on average, and anion vacancies' 0.5 eV."}, "notes": ["Charges from +2 to −2 were calculated, in a supercell of 72 atoms whose images lie 10.2 Å apart. There, at one mean-value k-point, away from Γ, VASP relaxed 16 defect structures with PBEsol, and then, with r²SCAN, the best at each charge that the defect held. A relaxation stops, often at its first step in the second functional, once it is predicted to gain under 4 meV more in the first or 8 meV in the second, and that gain is counted. One that runs out of steps may have up to 50 meV left. The size correction (after Kumagai and Oba) uses a static permittivity of 13.2 to 14.4 by axis.", "VASP then ran HSE06 on six of the defect's structures and on the perfect cell, with the atoms held. Those are the states that were stable in r²SCAN or might become so, and the hybrid hasn't tested any other charge. The valence-band top is the perfect cell's highest level, moved by r²SCAN's step from its k-point to the true top, and the gap of 3.9 eV is HSE06's by our DFT code.", "Each charge's spin was chosen in PBEsol, at a k-point that splits degenerate levels, so a higher one may be the true one. Only its likeliest places were calculated, so a lower one may have been missed. Only the nearest neighbours are listed, so longer bonds may be left out.", "The remaining notes are on the crystal's structure and ground state.", "The gap in r²SCAN is typically 20 to 30% too narrow, by our tests."], "caution": "Some of these results are doubtful; see the notes after them.", "structure": {"cell": {"a": 5.88, "c": 6.729}, "sites": [["Ba", "3a", 0.3458, 0, "1/3"], ["Zn", "3b", 0.4162, 0, "5/6"], ["O", "6c", 0.1269, 0.7035, 0.9592]], "relaxed_in": "r²SCAN", "starting_structure": "a measured one from the Crystallography Open Database"}, "values": {"host_band_gap_eV": 3.94, "stable_charges": [0, -2], "transition_levels": [{"charges": "0/-2", "above_valence_band_eV": 1.77, "below_conduction_band_eV": 2.17}]}, "ground_state": {"method": "r²SCAN", "program": "our DFT code", "energy_above_hull_meV_per_atom": 0, "magnetic_order": "none"}, "notes_on_the_results": {"notes": ["A carrier is widely spread in the hybrid. In so small a cell its exchange with itself and the size correction then make its level too deep, so that isn't settled.", "A charge of +1 isn't counted, since its last carriers are probably the band's own, which only so small a cell holds near the defect.", "As the Fermi level rises through the gap, the defect's charge seems to go from +1 to 0, then −2. (+1/0) isn't settled, and came out 0.06 eV above the valence-band top and 3.88 eV below the conduction-band bottom. (0/−2) lies 1.77 eV above the valence-band top and 2.17 eV below the conduction-band bottom. It takes more than one electron at once (negative U), and there the charge −1 lies 0.14 eV higher.", "Counting from the valence-band top, the study from r²SCAN's energies, in the same gap, has (0/−1) at 1.48 eV; (−1/−2) at 1.83 eV.", "At a charge of −2, it has 2 Zn at 2.10 Å and 4 Ba at 2.70 to 2.80 Å. At a charge of 0, it has 1 O at 1.52 Å. At a charge of +1, with one unpaired electron and 50% of the atoms' spin on four O, it has 1 O at 1.49 Å.", "In HSE06 some of the charge is in a band at a charge of +2, so that state is left out.", "At a charge of +1, HSE06 leaves a force of 1.4 eV/Å, net of any in the perfect cell, on an atom, so that state might gain up to some tenths of an eV by relaxing. At a charge of +1 a carrier has a wide orbital, which in so small a cell gains up to 0.11 eV too much by exchange with itself, so it may be bound that much less.", "HSE06 often makes so wide a gap too narrow, by a few tenths of an eV or, in the widest, by over 2 eV, so levels may lie further from one edge or both than is given, and one just inside the true gap may be missed."]}, "run_times": {"this_property": ["Our DFT code, r²SCAN single point (12 atoms, 4×4×4 k-mesh): 11 s on 4 vCPUs (Intel Xeon Platinum 8488C).", "Our DFT code, HSE06 single point with band energies (12 atoms, 4×4×4 k-mesh, bands at 1 k-point): 26 s on 16 vCPUs (AMD EPYC).", "Our DFT code, r²SCAN single point with band energies (12 atoms, 5×5×5 k-mesh, bands at 4 k-points): 8 s on 4 vCPUs (AMD EPYC 9R45).", "Our DFT code, r²SCAN DFPT Γ-point phonons, permittivity and Born charges with their ground state (12 atoms, 100 k-points, 100-point k-mesh for the density and further k-points of its own for the field's response): 86 s on 4 vCPUs (AMD EPYC 9R45).", "pydefect, finite-size charge corrections, 27 runs: 1 to 4 s each on 4 vCPUs, summing to 63 s.", "Its runs, timed or not, include those on the perfect crystal, and the semilocal search for the defect's structures."]}}